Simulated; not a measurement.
{"formula": "RbSmO2", "space_group": "R-3m", "property": "orbital make-up of the electronic states", "method": {"name": "r²SCAN, with Löwdin's projections of the states", "program": "our DFT code", "known_error": "In our tests on 61 crystals, our DFT code and VASP agreed within 0.05 eV on a centre and 1 point on a share nine times in ten, but another choice of orbitals often changes a share by 10 to 60% of itself, and typically moves a centre by 0.1 eV, or by 0.3 for an early metal's d and 0.7 for a metal's p."}, "notes": ["Our DFT code projects the states on free atoms' orbitals, made orthogonal by Löwdin's method, and our own script averages over energy, so counts and shares are approximate.", "A shell's centre is the mean energy of the middle 80% of its filled states, over all its element's atoms, and its marks are the means around their 10% and 90% points. Its count includes its share of the bonds, so a formally empty shell has one too.", "What a shell has below the lowest energy that is counted, as in the 2s bands of N, O and F, is left out, so its count can be short.", "Energies are from the valence-band top, and states are counted down to −12 eV, or −17 for Rb 4p. A shell may have gaps between its marks, so its centre is a mean and needn't be a level. Weight in a distant band can pull a mark far out, and the centre too.", "The shares of the highest filled and the lowest empty state are means over any states that are degenerate with them. Those within 0.3 eV can differ, since a flatter band nearby can outweigh that state.", "The rest of the states lies in shells that aren't named, such as most elements' outer s, or in no orbital, as between the atoms. Most metals' empty p shells aren't projected on, so their neighbours' counts and shares take in part of that weight.", "The d shell of Sm is wide enough to take in part of the neighbours' states, so its weight in the filled states can be too high.", "These states are calculated without spin–orbit coupling, which would split Rb 4p.", "The remaining notes are on the crystal's structure and ground state.", "Sm is calculated as trivalent, with its 4f electrons held in the core, so their moment and levels are left out. Its PAW file is pslibrary's, regenerated with an added f projector that was set by agreement with VASP.", "Sm's empty 4f level may really lie below the conduction band, and narrow the gap.", "The gap in r²SCAN is usually too narrow, unless a real 4f level lies inside it."], "structure": {"cell": {"a": 3.582, "c": 19.619}, "sites": [["Rb", "3a", 0, 0, 0], ["Sm", "3b", 0, 0, 0.5], ["O", "6c", 0, 0, 0.2267]], "relaxed_in": "r²SCAN", "starting_structure": "a measured one from the Crystallography Open Database"}, "values": {"filled_shells": {"Rb 4p": {"electrons_per_atom": 5.9, "centre_eV": -9.92, "lower_mark_eV": -10.6, "upper_mark_eV": -9.6}, "Sm 5d": {"electrons_per_atom": 1.3, "centre_eV": -1.48, "lower_mark_eV": -2.1, "upper_mark_eV": -0.6}, "O 2p": {"electrons_per_atom": 5.0, "centre_eV": -0.93, "lower_mark_eV": -1.9, "upper_mark_eV": -0.2}}, "shares_within_0.3_eV_of_the_valence_band_top_percent": {"O 2p": 94, "Sm 5d": 1, "the rest": 4}, "shares_within_0.3_eV_of_the_conduction_band_bottom_percent": {"Sm 5d": 56, "O 2p": 6, "the rest": 38}, "shares_of_the_highest_filled_state_percent": {"O 2p": 97, "the rest": 3}, "shares_of_the_lowest_empty_state_percent": {"Sm 5d": 56, "O 2p": 5, "the rest": 39}}, "ground_state": {"method": "r²SCAN", "program": "our DFT code", "energy_above_hull_meV_per_atom": 0, "magnetic_order_without_4f_moments": "none"}, "notes_on_the_results": {"notes": ["The highest energy at which Rb 4p holds most of the states is −9.41 eV, and the next band begins 6.90 eV above that."]}, "run_times": {"this_property": ["Our DFT code, r²SCAN single point with density of states (4 atoms, 8×8×8 k-mesh, 18×18×18 k-mesh for the density of states): 19 s on 4 vCPUs (AMD EPYC)."]}}